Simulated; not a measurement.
{"formula": "GdCuOSe", "space_group": "P4/nmm", "property": "phonon spectrum", "method": {"name": "harmonic phonons by finite displacements in r²SCAN", "program": "The DFT code for the forces and phonopy 4.13 for the interpolation, with our own scripts for the force constants and sums", "known_error": "In our tests of r²SCAN on magnetic insulators, mostly with a U, the highest optical frequency at Γ, without any longitudinal shift, was typically 1% from the measured one and at worst 35% (17 crystals), and the entropy, which lacks the spins' part, up to 22% too low (4)."}, "notes": ["The force constants are from frozen waves at 6 distinct wavevectors, on a superlattice that is at least 7 Å across.", "The LO–TO splitting is from Born charges and ε∞ found by perturbation theory with PBEsol, on the crystal as relaxed in PBEsol, so the longitudinal modes and the highest frequency are less sure than the rest.", "The optical frequencies at Γ are without the shift of the longitudinal modes.", "On a superlattice under 10 Å across the displacements may be off by 5% or more, since it has few of the long waves on which they rest.", "The sums over the modes are given whether or not the crystal survives to each temperature, and leave out anharmonicity, thermal expansion and the spins' part.", "An instability between the calculated wavevectors could be missed, as could a weak one to a uniform strain.", "The Debye temperature is that of a Debye spectrum with the same mean frequency, and can lie far from the usual one, which rests on the sound waves.", "The dispersion's lines are in the reciprocal axes of the conventional cell, and run from Γ up to the wave that doubles the primitive cell. A point with * is interpolated, which is least sure for the lowest branches, and can make a real mode imaginary. At ζ = 0 the longitudinal modes have their shift for that direction. On a superlattice under 10 Å across, a low mode with * can be off by half or more, as one was in our test of HfVGe.", "The remaining notes are on the crystal's structure and ground state.", "The gap in r²SCAN is typically 20 to 30% too narrow, by our tests.", "r²SCAN can choose the wrong magnetic order, or give one to a crystal that really has none."], "structure": {"origin_choice": 2, "cell": {"a": 3.909, "c": 8.742}, "sites": [["Gd", "2c", 0.25, 0.25, 0.3677], ["Cu", "2a", 0.75, 0.25, 0], ["O", "2b", 0.75, 0.25, 0.5], ["Se", "2c", 0.25, 0.25, 0.8215]], "relaxed_in": "r²SCAN", "starting_structure": "a calculated one from the Materials Project"}, "values": {"has_imaginary_modes": false, "highest_frequency_cm-1": 578, "optical_frequencies_at_gamma_cm-1": [55, 55, 66, 66, 89, 95, 111, 111, 117, 117, 154, 156, 156, 171, 194, 345, 345, 352, 469, 504, 504], "highest_longitudinal_frequency_at_gamma_cm-1": 550, "frequencies_at_zone_boundary_cm-1": {"Z": [27, 27, 42, 42, 63, 70, 74, 74, 95, 108, 108, 118, 118, 156, 156, 168, 186, 193, 346, 346, 350, 504, 504, 558], "X": [53, 53, 66, 66, 82, 82, 93, 93, 100, 100, 134, 134, 161, 161, 179, 179, 187, 187, 373, 373, 435, 435, 502, 502], "R": [53, 53, 69, 69, 81, 81, 86, 86, 99, 99, 134, 134, 162, 162, 182, 182, 184, 184, 371, 371, 435, 435, 504, 504], "M": [62, 62, 74, 74, 77, 77, 109, 109, 120, 120, 166, 166, 173, 173, 182, 182, 195, 195, 321, 321, 332, 332, 578, 578], "A": [63, 63, 74, 74, 77, 77, 110, 110, 120, 120, 168, 168, 172, 172, 182, 182, 194, 194, 321, 321, 333, 333, 577, 577]}, "dispersion_cm-1": {"(ζ, 0, 0)": {"ζ = 0": [0, 0, 0, 55, 58, 66, 66, 89, 95, 111, 117, 117, 138, 154, 156, 156, 171, 194, 345, 352, 423, 469, 504, 504], "ζ = 1/8*": [20, 24, 47, 60, 65, 66, 67, 86, 91, 113, 116, 132, 145, 154, 154, 162, 172, 189, 351, 353, 436, 454, 499, 506], "ζ = 1/4*": [39, 43, 63, 64, 66, 73, 85, 85, 95, 113, 118, 150, 153, 154, 161, 171, 175, 181, 353, 374, 424, 463, 485, 509], "ζ = 3/8*": [47, 59, 63, 68, 70, 82, 86, 88, 106, 107, 125, 142, 157, 160, 178, 178, 179, 184, 360, 394, 403, 463, 487, 509], "ζ = 1/2": [53, 53, 66, 66, 82, 82, 93, 93, 100, 100, 134, 134, 161, 161, 179, 179, 187, 187, 373, 373, 435, 435, 502, 502]}, "(ζ, ζ, 0)": {"ζ = 0": [0, 0, 0, 55, 58, 66, 66, 89, 95, 111, 117, 117, 138, 154, 156, 156, 171, 194, 345, 352, 423, 469, 504, 504], "ζ = 1/8*": [25, 39, 53, 59, 62, 72, 81, 81, 84, 127, 130, 130, 146, 154, 157, 164, 172, 185, 331, 366, 442, 456, 484, 517], "ζ = 1/4*": [48, 58, 62, 69, 71, 79, 80, 81, 121, 139, 146, 153, 157, 158, 162, 174, 178, 179, 320, 368, 393, 428, 516, 544], "ζ = 3/8*": [61, 61, 74, 75, 75, 79, 85, 102, 123, 135, 160, 163, 168, 168, 180, 180, 185, 189, 315, 350, 351, 358, 562, 569], "ζ = 1/2": [62, 62, 74, 74, 77, 77, 109, 109, 120, 120, 166, 166, 173, 173, 182, 182, 195, 195, 321, 321, 332, 332, 578, 578]}, "(0, 0, ζ)": {"ζ = 0": [0, 0, 0, 55, 55, 66, 66, 95, 95, 111, 111, 117, 117, 156, 156, 171, 176, 194, 345, 345, 352, 504, 504, 550], "ζ = 1/8*": [9, 9, 18, 53, 53, 68, 68, 93, 95, 111, 111, 117, 117, 156, 156, 170, 178, 194, 345, 345, 351, 504, 504, 551], "ζ = 1/4*": [17, 17, 36, 49, 49, 71, 71, 87, 95, 110, 110, 117, 117, 156, 156, 169, 182, 194, 346, 346, 351, 504, 504, 554], "ζ = 3/8*": [24, 24, 45, 45, 52, 73, 73, 79, 95, 109, 109, 118, 118, 156, 156, 169, 185, 193, 346, 346, 350, 503, 503, 557], "ζ = 1/2": [27, 27, 42, 42, 63, 70, 74, 74, 95, 108, 108, 118, 118, 156, 156, 168, 186, 193, 346, 346, 350, 504, 504, 558]}}, "density_of_states": {"bin_width_cm-1": 40, "percent_of_modes": [2, 24, 13, 15, 21, 0, 0, 1, 6, 6, 3, 2, 4, 3, 1]}, "mean_frequency_cm-1": 195, "mean_frequency_by_element_cm-1": {"Gd": 129, "Cu": 91, "O": 421, "Se": 139}, "debye_temperature_of_the_mean_frequency_K": 374, "widest_gap_cm-1": 119, "branch_groups": [{"branches": 18, "range_cm-1": [0, 195], "kinetic_energy_percent": {"Cu": 33, "Se": 33, "Gd": 33}}, {"branches": 6, "range_cm-1": [314, 578], "kinetic_energy_percent": {"O": 97}}], "zero_point_energy_meV_per_atom": 36.3, "vibrational_free_energy_meV_per_atom": {"50 K": 35, "100 K": 31, "200 K": 10, "298 K": -21, "600 K": -157, "1000 K": -396}, "vibrational_entropy_J_per_K_mol_atoms": {"50 K": 4.9, "100 K": 13.3, "200 K": 25.7, "298 K": 34.4, "600 K": 50.9, "1000 K": 63.4}, "isochoric_heat_capacity_J_per_K_mol_atoms": {"50 K": 8.6, "100 K": 15.2, "200 K": 20.5, "298 K": 22.5, "600 K": 24.3, "1000 K": 24.7}, "isochoric_specific_heat_at_298_K_J_per_g_K": 0.286, "mean_on_site_force_constant_N_per_m": {"Gd": 192, "Cu": 37, "O": 175, "Se": 101}, "rms_displacement_along_one_axis_at_298_K_Å": {"Gd": 0.079, "Cu": 0.146, "O": 0.082, "Se": 0.1}, "rms_displacement_along_one_axis_at_0_K_Å": {"Gd": 0.032, "Cu": 0.058, "O": 0.054, "Se": 0.043}, "rms_displacement_by_axis_at_298_K_Å": {"Gd": {"c": 0.09, "perpendicular to c": 0.073}, "Cu": {"c": 0.145, "perpendicular to c": 0.147}, "O": {"c": 0.099, "perpendicular to c": 0.073}, "Se": {"c": 0.095, "perpendicular to c": 0.102}}}, "ground_state": {"method": "r²SCAN", "program": "dft", "energy_above_hull_meV_per_atom": 0, "magnetic_order": "antiferromagnetic"}, "notes_on_the_results": {"notes": ["The zone's boundary is listed only where a wave doubles the cell. The softest mode there has 75% of its kinetic energy on Gd and 11% on Se, and moves the atoms mostly perpendicular to c.", "The forces are those of its calculated antiferromagnetic order at 0 K."]}, "run_times": {"this_property": ["r²SCAN single point (8 atoms, 256 k-points, spin-polarised): 38 s on 4 vCPUs (AMD EPYC).", "r²SCAN single point, 23 runs (spin-polarised): from 20 s (8 atoms, 256 k-points) to 59 s (16 atoms, 128 k-points) on 16 vCPUs (AMD EPYC), summing to 16 min.", "PBEsol single point, 2 runs (8 atoms, spin-polarised): 9 s (64 k-points) and 13 s (294 k-points) on 4 vCPUs (AMD EPYC).", "PBEsol relaxation (8 atoms, 64 k-points, spin-polarised, 6 steps): 14 s on 4 vCPUs (AMD EPYC).", "PBEsol single point with band energies, 2 runs (8 atoms, 294 k-points, spin-polarised): 18 s (bands at 12 k-points) and 26 s (bands at 64 k-points) on 4 vCPUs (AMD EPYC).", "PBEsol DFPT permittivity and Born charges with their ground state (8 atoms, 192 k-points, further k-points of its own for the field's response, spin-polarised): 48 s on 16 vCPUs (AMD EPYC).", "phonopy, phonon spectrum and thermal properties from given force constants (8 atoms): 2 s on 4 vCPUs (AMD EPYC).", "phonopy, phonon density of states from given force constants (8 atoms): 2 s on 4 vCPUs (AMD EPYC).", "phonopy, phonon dispersion from given force constants (8 atoms): 2 s on 4 vCPUs (AMD EPYC).", "Together these used 4.5 vCPU-hours."]}}